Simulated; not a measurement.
{"formula": "KCuSbI6", "space_group": "C2", "property": "relaxed structure and formation energy", "method": {"name": "r²SCAN+U+rVV10 (U = 3 eV on Cu)", "program": "dft", "known_error": "On oxides, oxysalts and halides of mono- and divalent Cu in our tests, each left out of the fit of its elements' energies, it missed measured formation enthalpies by 0.02 eV per atom on average. Its competing phases and elements may have used any of our builds. Put on one zero, their energies agreed within 0.13 meV per atom in nine of ten, but about one magnetic run in fifty ended in another state."}, "notes": ["A learned potential took the relaxation's first steps, and DFT finished it. No distortion of lower symmetry was looked for, except any that an order of spins or orbitals brings, so the crystal may be unstable against one.", "The values with spin–orbit coupling rest on a further run, with no atom moved. All the others leave it out.", "The hull is built from a list of measured and predicted phases of these elements, in the same method. Most of those were relaxed by a learned potential and then loosely by DFT, which in a few left the potential's cell as it was.", "The energies of the metals with a U, and of O₂, F₂ and Cl₂, each have a shift that is fitted to measured formation enthalpies.", "The states at the Fermi level are averaged over about 0.1 eV.", "A label such as I1 counts that element's sites, in the structure's order.", "Our list of phases has no other structure of this formula, so none was compared."], "caution": "Some of these results are doubtful; see the notes after them.", "structure": {"cell": {"a": 9.324, "b": 11.048, "c": 7.838, "beta": 113.79}, "sites": [["K", "2a", 0, 0, 0], ["Cu", "2b", 0, 0.1837, 0.5], ["Sb", "2b", 0, 0.5318, 0.5], ["I", "4c", 0.1012, 0.3254, 0.7858], ["I", "4c", 0.1252, 0.6948, 0.8063], ["I", "4c", 0.1904, 0.0069, 0.5149]], "relaxed_in": "r²SCAN+U+rVV10 (U = 3 eV on Cu)", "before_relaxation": {"source": "a calculated one from the Alexandria database", "space_group": "C2", "cell": {"a": 9.623, "b": 11.536, "c": 8.887, "beta": 121.98}, "sites": [["K", "2a", 0, 0, 0], ["Cu", "2b", 0, 0.1859, 0.5], ["Sb", "2b", 0, 0.5406, 0.5], ["I", "4c", 0.1226, 0.3279, 0.7673], ["I", "4c", 0.1452, 0.696, 0.7982], ["I", "4c", 0.1798, 0.0205, 0.4857]]}}, "values": {"formation_energy_eV_per_atom": -0.548, "energy_above_hull_meV_per_atom": 86, "band_gap_eV": 0.0, "states_at_fermi_level_per_eV_per_atom": 0.35, "unenhanced_sommerfeld_coefficient_mJ_per_K2_per_mol_of_atoms": 0.82, "density_g_per_cm3": 4.43, "volume_Å3_per_atom": 41.04, "magnetic_order": "none", "formation_energy_with_spin_orbit_eV_per_atom": -0.54, "band_gap_with_spin_orbit_eV": 0.0, "states_at_fermi_level_with_spin_orbit_per_eV_per_atom": 0.37, "dimensions_of_bonding": 3, "is_polar": true, "nearest_neighbours_Å": {"Cu–I": 2.58, "Sb–I": 2.85, "K–I": 3.7}, "neighbours": {"K": "10 I at 3.70 to 4.23 Å [2 more I at 4.80 Å]", "Cu": "4 I (2 at 2.58 and 2 at 2.61 Å) [CuI₄, with angles of 83, 105, 114 and 120°]", "Sb": "6 I (2 at 2.85, 2 at 2.95 and 2 at 3.07 Å) [SbI₆ octahedron, angles 84 to 102°]", "I1": "1 Cu at 2.58 Å, 1 Sb at 3.07 Å (Cu–I–Sb 85°) and 2 K at 3.91 and 4.23 Å", "I2": "1 Sb at 2.85 Å and 2 K at 3.86 and 4.06 Å", "I3": "1 Cu at 2.61 Å, 1 Sb at 2.95 Å (Cu–I–Sb 126°) and 1 K at 3.70 Å"}, "shortest_distances_of_other_pairs_Å": {"Cu–Sb": 3.85}, "lowest_mixture_of_other_formulas": [{"formula": "K3Sb2I9", "space_group": "P2_1/c", "share_of_atoms": 0.324, "formation_energy_eV_per_atom": -0.95, "structure_is_by_analogy": true}, {"formula": "SbI3", "space_group": "R-3", "share_of_atoms": 0.259, "formation_energy_eV_per_atom": -0.367, "structure_is_from": "the Materials Project"}, {"formula": "Cu4I5", "space_group": "I-4", "share_of_atoms": 0.25, "formation_energy_eV_per_atom": -0.343, "structure_is_from": "OQMD"}, {"formula": "KI3", "space_group": "Pnma", "share_of_atoms": 0.167, "formation_energy_eV_per_atom": -0.867, "structure_is_by_analogy": true}], "energy_above_that_mixture_meV_per_atom": 86}, "notes_on_the_results": {"notes": ["Through its 4 I, Cu shares an edge with 1 Sb, and corners with 2 Sb. Through its 6 I, Sb shares an edge with 1 Cu, and corners with 2 Cu. That count leaves out K.", "The formation energy is relative to bcc K, Cu's fitted energy, rhombohedral Sb and solid I₂.", "No lower state came from starting with parallel spins.", "Occupations of the d shells' natural orbitals, out of 1 for each spin, with U = 3 eV on Cu: Cu, 1.00, 0.99 × 3, 0.97 in both spins.", "The crystal comes out as a metal with its U, which suits insulators: a U favours moments, and an order of charges or orbitals that would open a gap can be missed."]}, "run_times": {"relaxation_and_ground_state": ["The learned potential PET-MAD, first guess at the structure, which DFT may not use (9 atoms): 14 s on 4 vCPUs (AMD EPYC).", "r²SCAN+U+rVV10 single point, 4 runs (9 atoms): from 24 s (48 k-points, light settings) to 43 s (3×3×3 k-mesh, spin-polarised) on 4 vCPUs (Intel Xeon), summing to 2.4 min.", "r²SCAN+U+rVV10 relaxation, 3 runs (9 atoms): from 60 s (96 k-points, 10 steps) to 2.0 min (294 k-points, 8 steps) on 16 vCPUs (Intel Xeon), summing to 4.5 min.", "r²SCAN+U+rVV10 single point with band energies (9 atoms, 294 k-points, bands at 194 k-points): 48 s on 16 vCPUs (Intel Xeon).", "r²SCAN+U+rVV10 single point with density of states (9 atoms, 48 k-points, 384-point k-mesh for the density of states): 26 s on 16 vCPUs (Intel Xeon).", "r²SCAN+U+rVV10+SOC single point with density of states (9 atoms, 48 k-points, 384-point k-mesh for the density of states): 70 s on 16 vCPUs (Intel Xeon).", "Together these used 2.0 vCPU-hours."]}}